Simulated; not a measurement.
{"formula": "Au5AlSn", "space_group": "C2/c", "property": "Mössbauer parameters", "of": {"nucleus": "119Sn"}, "method": {"name": "r²SCAN", "program": "dft", "known_error": "In our tests its isomer shifts missed 27 measured ones by 0.12 mm/s on average, and its splittings were typically a quarter off, and too large for tin(II)."}, "notes": ["The parameters are for atoms at rest. Velocities are for the γ ray of 23.87 keV. The splitting has the sign of eQVzz, for the excited level's tabulated quadrupole moment Q of −132 mb (Stone, IAEA, INDC(NDS)-0833, 2021).", "The isomer shift is against CaSnO₃ or SnO₂, from the density at the nucleus by a straight line that is fitted to the measured shifts of 27 sites. How well it ranks similar crystals hasn't been tested.", "Spin–orbit coupling is left out, which can move the gradients at and beside Au and Sn. In our tests it moved some heavy elements' by next to nothing, and Bi's in Bi₂Se₃ by over half.", "Where the asymmetry is near 1, the signs and Vzz's axis say little."], "structure": {"cell": {"a": 6.676, "b": 12.338, "c": 6.821, "beta": 101.54}, "sites": [["Au", "4e", 0, 0.1715, 0.25], ["Au", "8f", 0.1163, 0.3703, 0.9432], ["Au", "8f", 0.1854, 0.1837, 0.669], ["Al", "4e", 0, 0.452, 0.25], ["Sn", "4a", 0, 0, 0]], "relaxed_in": "r²SCAN", "starting_structure": "a calculated one from the Alexandria database"}, "values": {"sites": {"Sn": {"isomer_shift_mm_per_s": 2.25, "quadrupole_splitting_mm_per_s": 1.79, "Vzz_1e21_V_per_m2": -19.0, "asymmetry": 0.93, "Vzz_axis": "at 28° to its shortest bond (to Au)"}}}, "ground_state": {"method": "r²SCAN", "program": "dft", "energy_above_hull_meV_per_atom": 91, "magnetic_order": "none"}, "notes_on_the_results": {"notes": ["By Löwdin's projections, Sn's valence shell holds 1.63 s and 2.66 p electrons, of which the p orbital along the axis of Vzz holds 1.05 electrons, and the two across it 0.81 each on average. These counts move charge from anions to cations, so they compare only between sites with like neighbours, and to about 0.03 electron. In our tests such counts followed large changes of a gradient, but not always those of about 10%. In a few test crystals an s electron was worth about +3.6 mm/s of shift, and a p electron −0.4."]}, "run_times": {"this_property": ["r²SCAN single point with electric field gradients, 2 runs (14 atoms): 23 s (320 k-points) and 41 s (720 k-points) on 16 vCPUs (Intel Xeon).", "r²SCAN single point (14 atoms, 320 k-points): 37 s on 16 vCPUs (Intel Xeon).", "Together these used 27 vCPU-minutes."]}}